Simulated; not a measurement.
{"formula": "CaLa2GaO", "space_group": "P4/mmm", "property": "plasma frequency and Fermi velocity", "method": {"name": "r²SCAN", "program": "The DFT code and BoltzTraP2 26.3.1", "known_error": "In our tests on 28 metals, its plasma frequencies missed the measured ones by 13% in the median and were mostly too high, most of all in the magnets Fe and FeSn, at 1.7 and 2.6 times the measured."}, "notes": ["BoltzTraP2 interpolated the bands from 165 irreducible k-points. The sums over the Fermi surface are at 300 K, without spin–orbit coupling. The plasma frequency is Drude's, unscreened. All electrons are taken to have one mean free path λ, which isn't calculated. Correlations that make electrons heavier are left out."], "values": {"plasma_frequency_eV": 3.03, "rms_fermi_velocity_1e5_m_per_s": 4.18, "resistivity_times_mean_free_path_1e-16_ohm_m2": 23.9, "lowest_plasma_frequency_eV": 2.47, "highest_plasma_frequency_eV": 3.27, "resistivity_times_mean_free_path_along_best_axis_1e-16_ohm_m2": 20.9, "resistivity_times_mean_free_path_along_worst_axis_1e-16_ohm_m2": 33.3}, "structure": {"cell": {"a": 5.03, "c": 4.755}, "sites": [["Ca", "1a", 0, 0, 0], ["La", "2e", 0, 0.5, 0.5], ["Ga", "1c", 0.5, 0.5, 0], ["O", "1b", 0, 0, 0.5]], "relaxed_in": "r²SCAN", "starting_structure": "a calculated one from the Alexandria database"}, "ground_state": {"method": "r²SCAN", "program": "dft", "energy_above_hull_meV_per_atom": 74, "magnetic_order": "none"}, "notes_on_the_results": {"notes": ["The plasma frequency is 3.27 eV in the ab plane and 2.47 along c, with a root mean square of 3.03. On their own k-mesh, these sums have 0.48 states per eV and atom at the Fermi level.", "The resistivity times λ is 20.9 × 10⁻¹⁶ Ω m² in the ab plane and 33.3 along c, with a harmonic mean of 23.9."]}, "run_times": {"this_property": ["r²SCAN single point with band energies, 3 runs (5 atoms, 360 k-points): from 10 s (bands at 70 k-points) to 16 s (bands at 320 k-points) on 4 vCPUs (AMD EPYC), summing to 37 s.", "BoltzTraP2, band interpolation and Boltzmann transport, 2 runs (5 atoms, 5 bands): 4 s (70 irreducible k-points) and 4 s (165 irreducible k-points) on 4 vCPUs (Intel Xeon).", "Together these used 3.0 vCPU-minutes."]}}